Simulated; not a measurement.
{"material": "amorphous SiO₂/largely crystalline HfO₂ with an oxide layer of 75% Ho and 25% Ba", "family": "dipole layers between amorphous silica and largely crystalline hafnia", "design": {"dopant": "Ba", "codopant": "Ho", "share": 75}, "added_cations_1e14_per_cm2": {"Ba": 1.81, "Ho": 5.44}, "method": "Learned potentials made this structure. NEP89 quenched the two films, and PET-MAD relaxed them, and then, with every mass set to 25 u, melted the middle of the stack at 5000 K, held it at 3200 K for 4.5 ps, cooled it to 1400 K in 9 ps and then to 100 K, and relaxed it. r²SCAN in our DFT code at 500 eV (PAW, Γ point, dipole correction) then relaxed it for up to 12 steps, towards 0.12 eV/Å. Atoms tagged 0 stayed where the potentials put them, and those tagged 2 moved as one body. The undoped stacks' and crystalline oxides' values were calculated beforehand in our DFT code, with the same PAW files. A threshold shift is the vacuum step of a blank, which is the same stack with a layer of HfO₂, less this stack's. The learned potential is poor for open 4f shells, so it melted Y in place of Ho, and only the DFT relaxation tells the two apart. There Ho is trivalent, with its 4f electrons held in the core, so their levels are left out of the gap.", "check_against_measurements": "This method missed its check: for six elements, differences between mean shifts were 0.32 V off, where 0.25 was allowed and predicting no change gives 0.44. That supports a large change's direction, and not its size. The other quantities are unchecked. No measured shift was compared for Ba. No measured shift was compared for Ho.", "limits": "There is no silicon channel, gate metal or fixed charge, and the layer was put at the interface by hand. The potentials have no explicit long-range electrostatics. PET-MAD's energies favour large dipoles more than r²SCAN's do, so it probably exaggerates differences between layers. The slab's free faces can set its gap. The melt's height is fixed by an assumed volume for each oxide, which the added thickness mostly repeats.", "note": "This is one small glass. Its step scatters from glass to glass by 0.6 to 1.2 V, depending on the layer, so only the mean of many is a prediction. A state's shares are as our DFT code divides it among the atoms, and another division would give other shares.", "caution": "Some of these results are doubtful; see the notes after them.", "zero_of_the_shifts": "The blank only adds HfO₂ to HfO₂, which should shift nothing, yet its vacuum step lies 0.26 ± 0.05 V from that of the stack with no layer, for an unknown cause. So the zero of these shifts is unsure by about that much, and those from the blank were mostly more negative than the measured ones.", "threshold_shift_of_all_cells_V": {"mean": -0.553, "standard_error": 0.078, "cells": 128, "mean_from_the_stack_with_no_layer": -0.289}, "r2SCAN": {"vacuum_step_hafnia_less_silica_eV": -0.771, "slab_gap_eV": 4.22, "highest_filled_state_shares": {"O": 0.94, "Si": 0.0, "Hf": 0.05, "Ba": 0.0, "Ho": 0.01}, "lowest_empty_state_shares": {"O": 0.43, "Si": 0.01, "Hf": 0.55, "Ba": 0.01, "Ho": 0.01}, "threshold_shift_V": -0.283, "largest_force_left_eV_per_angstrom": 0.285, "dopants": {"Ba": {"effective_coordination_number": 5.45, "oxygen_bond_angstrom": 2.715, "share_of_its_oxygens_on_Si": 0.75, "share_of_its_oxygens_on_Hf": 0.33}, "Ho": {"effective_coordination_number": 5.34, "oxygen_bond_angstrom": 2.234, "share_of_its_oxygens_on_Si": 0.42, "share_of_its_oxygens_on_Hf": 0.65}}, "Si_O_Si_bridges": 43, "oxygens_on_one_Si": 11, "O_O_bonds": 0}, "structure_from_the_learned_potentials": {"cell_angstrom": [10.5, 10.5, 29.0], "elements": "O Si O O O Si Si Si Si O O Si O O Si O O Si O O O Si O O O O O Si Si Si O O O O O Si O Si O Si O O O Si Si O O O Si Si O O Si O Si O O O O O O Si O O Si O O O O O O Si Hf O O Hf O Hf O Hf O O Hf O Hf O O O O O Hf Hf Hf O O Hf O O O Hf O Hf O Hf O O O O Hf Hf Hf Hf O Hf O O O Hf O O O O O Hf O Hf O O O O Hf O O O O Hf O O O O O Hf O O Ba Ho O Ho Ho O Ho O O O Ba Ho O Ho O O O O O", "tags": "0001011010000111101011011110001101000101110000011001111010000110010101112222112111222211111122212211222211112211122221122121221111122111212222111111111111111111111", "positions_angstrom": [[9.705, 2.914, 5.262], [5.353, 4.503, 6.673], [2.316, 9.972, 5.787], [4.764, 4.39, 10.675], [0.91, 6.389, 7.602], [9.319, 6.179, 12.07], [3.052, 1.289, 10.882], [0.956, 6.766, 6.003], [1.838, 6.779, 11.708], [6.154, 0.969, 7.868], [7.594, 1.298, 5.7], [10.492, 2.656, 8.412], [0.578, 3.699, 7.317], [7.493, 8.597, 10.02], [5.181, 1.061, 15.666], [1.62, 7.114, 10.122], [2.147, 0.006, 10.306], [9.18, 1.547, 6.038], [5.526, 10.159, 10.041], [6.654, 5.392, 6.293], [2.566, 5.269, 11.836], [10.11, 10.148, 14.575], [1.204, 1.643, 8.79], [7.762, 10.405, 11.783], [8.246, 6.576, 13.178], [6.854, 1.238, 15.371], [9.417, 4.525, 11.976], [7.882, 5.614, 7.299], [3.874, 9.891, 6.323], [2.011, 6.292, 8.788], [0.367, 6.626, 12.398], [6.441, 6.197, 10.022], [5.508, 2.968, 6.156], [2.808, 7.801, 12.424], [10.183, 0.298, 5.689], [0.75, 9.684, 6.252], [4.953, 0.424, 5.621], [7.752, 7.086, 9.585], [9.308, 1.839, 7.637], [3.148, 4.271, 10.617], [10.06, 0.024, 10.253], [2.453, 2.843, 11.09], [0.666, 5.363, 5.18], [6.073, 1.426, 6.303], [3.725, 6.947, 6.486], [9.153, 5.271, 6.454], [5.13, 4.514, 8.294], [2.362, 4.775, 9.292], [8.781, 3.478, 10.885], [10.303, 4.247, 5.995], [4.221, 5.457, 6.028], [9.854, 3.411, 9.674], [0.904, 0.107, 9.257], [5.902, 8.82, 12.298], [6.229, 4.587, 9.564], [3.804, 10.355, 7.887], [7.18, 3.68, 10.678], [2.442, 7.147, 5.55], [4.506, 8.368, 6.248], [0.769, 9.697, 7.885], [0.193, 8.203, 5.786], [6.597, 9.475, 11.007], [4.4, 5.861, 17.562], [7.91, 7.113, 7.949], [4.909, 0.551, 8.837], [10.068, 0.234, 13.011], [7.689, 4.542, 8.52], [4.144, 1.673, 9.715], [3.37, 6.848, 8.082], [1.122, 9.593, 14.732], [9.002, 6.601, 10.508], [9.287, 0.507, 11.609], [1.056, 6.508, 23.381], [1.048, 2.505, 21.813], [1.056, 5.031, 21.997], [4.554, 1.254, 23.394], [9.801, 3.459, 15.398], [0.254, 4.72, 16.674], [2.806, 5.357, 23.814], [1.215, 2.298, 19.744], [10.15, 1.175, 19.377], [6.756, 6.437, 19.333], [6.304, 3.917, 22.287], [6.306, 0.105, 23.82], [1.053, 1.25, 23.393], [8.052, 10.284, 21.999], [6.562, 4.036, 15.911], [2.85, 3.819, 20.194], [9.399, 6.459, 19.71], [4.646, 5.778, 14.92], [8.276, 4.924, 19.299], [4.695, 2.743, 19.713], [8.055, 6.506, 23.384], [4.551, 7.754, 21.806], [1.054, 10.286, 21.992], [8.018, 2.793, 16.15], [2.803, 2.547, 23.768], [8.05, 2.507, 21.808], [6.487, 7.903, 15.276], [1.203, 7.785, 19.611], [6.307, 7.797, 23.761], [8.054, 1.255, 23.392], [4.555, 10.282, 22.005], [2.804, 3.915, 22.292], [8.813, 5.06, 17.336], [9.971, 8.909, 20.139], [2.809, 8.965, 20.166], [5.961, 1.216, 19.816], [6.304, 9.168, 22.289], [9.803, 9.171, 22.278], [4.818, 7.361, 16.217], [4.501, 4.154, 16.046], [6.115, 8.813, 20.19], [4.555, 6.501, 23.389], [2.798, 7.8, 23.759], [9.797, 2.551, 23.77], [8.05, 7.756, 21.799], [2.716, 4.953, 18.427], [2.306, 4.536, 16.126], [9.805, 5.362, 23.811], [4.554, 5.03, 21.998], [3.296, 8.178, 15.384], [9.805, 7.802, 23.749], [4.892, 7.174, 19.682], [4.551, 2.503, 21.808], [2.803, 9.168, 22.284], [4.889, 0.657, 17.169], [4.176, 3.453, 17.948], [8.684, 8.161, 17.542], [2.966, 6.427, 19.789], [8.107, 8.123, 19.52], [9.806, 0.107, 23.809], [6.305, 5.355, 23.812], [8.004, 10.249, 19.047], [9.572, 3.644, 20.204], [8.016, 1.578, 19.802], [2.8, 0.105, 23.812], [1.071, 3.602, 18.244], [8.054, 5.034, 21.996], [1.057, 7.756, 21.795], [6.301, 2.548, 23.763], [9.802, 3.919, 22.293], [6.412, 3.838, 20.137], [0.014, 6.3, 15.433], [5.555, 6.206, 12.633], [3.1, 9.578, 13.598], [9.07, 2.093, 11.681], [1.374, 7.804, 16.171], [8.448, 6.948, 15.694], [3.392, 0.831, 12.359], [6.942, 9.685, 14.102], [4.714, 8.301, 18.044], [2.983, 1.355, 19.529], [8.008, 2.556, 18.085], [1.106, 3.432, 13.493], [4.454, 10.227, 19.069], [9.734, 0.687, 15.761], [9.794, 10.161, 17.825], [4.357, 2.369, 15.154], [1.213, 6.318, 17.931], [1.126, 8.984, 17.951], [4.909, 10.31, 14.642], [9.004, 8.958, 14.667]]}, "structure_after_r2SCAN": {"cell_angstrom": [10.5, 10.5, 29.0], "elements": "O Si O O O Si Si Si Si O O Si O O Si O O Si O O O Si O O O O O Si Si Si O O O O O Si O Si O Si O O O Si Si O O O Si Si O O Si O Si O O O O O O Si O O Si O O O O O O Si Hf O O Hf O Hf O Hf O O Hf O Hf O O O O O Hf Hf Hf O O Hf O O O Hf O Hf O Hf O O O O Hf Hf Hf Hf O Hf O O O Hf O O O O O Hf O Hf O O O O Hf O O O O Hf O O O O O Hf O O Ba Ho O Ho Ho O Ho O O O Ba Ho O Ho O O O O O", "tags": "0001011010000111101011011110001101000101110000011001111010000110010101112222112111222211111122212211222211112211122221122121221111122111212222111111111111111111111", "positions_angstrom": [[9.705, 2.914, 5.262], [5.353, 4.503, 6.673], [2.316, 9.972, 5.787], [4.744, 4.349, 10.644], [0.91, 6.389, 7.602], [9.318, 6.24, 12.007], [3.08, 1.298, 10.836], [0.956, 6.766, 6.003], [1.861, 6.731, 11.697], [6.154, 0.969, 7.868], [7.594, 1.298, 5.7], [10.492, 2.656, 8.412], [0.578, 3.699, 7.317], [7.327, 8.574, 9.944], [5.795, 0.933, 15.487], [1.653, 7.115, 10.115], [2.171, 0.009, 10.301], [9.18, 1.547, 6.038], [5.51, 10.254, 10.11], [6.654, 5.392, 6.293], [2.606, 5.243, 11.823], [10.552, 10.09, 14.404], [1.204, 1.643, 8.79], [7.864, 10.264, 11.752], [8.298, 6.816, 13.106], [7.45, 0.996, 15.114], [9.184, 4.604, 11.918], [7.882, 5.614, 7.299], [3.874, 9.891, 6.323], [2.011, 6.292, 8.788], [0.376, 6.632, 12.322], [6.478, 6.132, 10.021], [5.508, 2.968, 6.156], [2.893, 7.728, 12.368], [10.183, 0.298, 5.689], [0.75, 9.684, 6.252], [4.953, 0.424, 5.621], [7.74, 7.085, 9.568], [9.308, 1.839, 7.637], [3.122, 4.252, 10.6], [10.069, 0.017, 10.19], [2.464, 2.818, 11.096], [0.666, 5.363, 5.18], [6.073, 1.426, 6.303], [3.725, 6.947, 6.486], [9.153, 5.271, 6.454], [5.13, 4.514, 8.294], [2.344, 4.763, 9.273], [8.736, 3.444, 10.878], [10.303, 4.247, 5.995], [4.221, 5.457, 6.028], [9.849, 3.387, 9.687], [0.925, 0.106, 9.248], [5.871, 8.828, 12.293], [6.232, 4.527, 9.55], [3.804, 10.355, 7.887], [7.121, 3.534, 10.592], [2.442, 7.147, 5.55], [4.506, 8.368, 6.248], [0.769, 9.697, 7.885], [0.193, 8.203, 5.786], [6.586, 9.487, 11.008], [5.133, 5.718, 17.41], [7.91, 7.113, 7.949], [4.909, 0.551, 8.837], [10.196, 0.178, 12.899], [7.689, 4.542, 8.52], [4.12, 1.706, 9.638], [3.37, 6.848, 8.082], [1.626, 9.69, 14.467], [9.042, 6.722, 10.45], [9.34, 0.493, 11.564], [1.707, 6.362, 23.122], [1.699, 2.36, 21.554], [1.707, 4.885, 21.738], [5.205, 1.108, 23.135], [10.574, 3.277, 15.217], [0.876, 4.668, 16.414], [3.457, 5.212, 23.554], [1.844, 2.191, 19.487], [10.802, 1.034, 19.169], [7.403, 6.307, 19.1], [6.954, 3.771, 22.028], [6.957, -0.04, 23.561], [1.703, 1.105, 23.134], [8.703, 10.139, 21.74], [7.346, 3.778, 15.684], [3.499, 3.691, 19.937], [10.066, 6.334, 19.498], [5.321, 5.634, 14.815], [8.937, 4.822, 19.086], [5.33, 2.589, 19.469], [8.705, 6.361, 23.125], [5.202, 7.609, 21.547], [1.705, 10.14, 21.733], [8.813, 2.457, 15.852], [3.454, 2.402, 23.509], [8.7, 2.361, 21.549], [6.999, 7.868, 15.377], [1.858, 7.684, 19.328], [6.958, 7.651, 23.502], [8.704, 1.11, 23.133], [5.206, 10.136, 21.746], [3.455, 3.77, 22.033], [9.461, 4.977, 17.136], [10.623, 8.788, 19.87], [3.443, 8.851, 19.919], [6.602, 1.067, 19.596], [6.955, 9.023, 22.03], [10.454, 9.026, 22.019], [5.28, 7.268, 16.076], [5.404, 4.032, 15.93], [6.732, 8.675, 19.925], [5.206, 6.356, 23.13], [3.449, 7.654, 23.5], [10.447, 2.406, 23.511], [8.701, 7.611, 21.54], [3.343, 4.826, 18.159], [2.952, 4.413, 15.935], [10.456, 5.216, 23.552], [5.204, 4.885, 21.739], [3.763, 7.998, 15.098], [10.455, 7.656, 23.49], [5.512, 7.027, 19.447], [5.202, 2.357, 21.549], [3.454, 9.022, 22.025], [5.523, 0.597, 17.01], [4.815, 3.331, 17.724], [9.342, 8.026, 17.357], [3.583, 6.3, 19.532], [8.742, 7.992, 19.306], [10.456, -0.038, 23.55], [6.955, 5.21, 23.553], [8.627, 10.102, 18.863], [10.222, 3.502, 19.947], [8.635, 1.454, 19.563], [3.45, -0.041, 23.553], [1.683, 3.532, 18.02], [8.704, 4.888, 21.737], [1.707, 7.61, 21.536], [6.952, 2.402, 23.504], [10.453, 3.773, 22.034], [7.086, 3.661, 19.862], [0.502, 6.233, 15.217], [5.458, 6.217, 12.442], [3.664, 9.454, 13.373], [8.997, 2.044, 11.655], [1.808, 7.794, 15.87], [8.942, 6.797, 15.618], [3.526, 0.852, 12.309], [7.42, 9.422, 14.001], [5.192, 8.194, 17.856], [3.62, 1.234, 19.271], [8.734, 2.29, 17.768], [2.384, 2.769, 13.933], [5.085, 10.096, 18.887], [10.2, 0.64, 15.607], [10.389, 10.039, 17.665], [4.988, 2.28, 14.978], [1.896, 6.276, 17.612], [1.735, 8.912, 17.684], [5.402, 10.194, 14.507], [9.572, 8.825, 14.646]]}, "notes_on_the_results": {"known_limit": "Where our DFT code holds a lanthanide's 4f shell in the core, it uses pslibrary's PAW files with an added f projector. That projector was set by agreement with VASP, so a repeat in VASP isn't wholly independent. "}, "run_times": ["melt and quench of 2 cells with the learned potential PET-MAD, 64 runs (163 atoms): 2,783 to 5,676 s each on 4 vCPUs (AMD EPYC, Intel Xeon).", "r²SCAN relaxation in our DFT code, 128 runs (163 atoms): 131 to 1,271 s each on 16 vCPUs (AMD EPYC, Intel Xeon).", "HSE06 single point in our DFT code, 4 runs (163 atoms): 660 to 1,453 s each on 16 vCPUs (Intel Xeon)."]}